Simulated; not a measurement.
{"formula": "Ge2TeSe", "space_group": "R3m", "property": "point defect", "of": {"defect": "F on Te's site"}, "method": {"name": "r²SCAN+rVV10 supercell at one k-point, searched from several starting structures in PBEsol, corrected for its size, and set against HSE06's band edges", "program": "VASP 6.6.1, with our DFT code for the band edges and the permittivity, and pydefect 0.10.1 for the correction", "known_error": "Twenty donors' levels were 0.15 eV from measured ones on average, but the seven deeper than 0.1 eV were 0.4 off and the worst 1.4; formation energies were 0.5 eV off for Schottky and Frenkel pairs, nearly all in halides, and a like calculation of neutral oxygen vacancies was 0.8 eV off."}, "notes": ["Charges from +1 to −1 were calculated, in a supercell of 48 atoms whose images lie 11.4 Å apart. There, at one mean-value k-point, away from Γ, VASP relaxed 13 defect structures with PBEsol, and then, with r²SCAN+rVV10, the best at each charge that the defect held. A relaxation stops, often at its first step in the second functional, once it is predicted to gain under 4 meV more in the first or 8 meV in the second, and that gain is counted. One that runs out of steps may have up to 50 meV left. The size correction (after Kumagai and Oba) uses a static permittivity of 16 to 26 by axis.", "Only the nearest neighbours are listed, so longer bonds may be left out.", "The remaining notes are on the crystal's structure and ground state.", "With spin–orbit coupling a gap in r²SCAN+rVV10 is usually too narrow, so it needn't be nearer the real one than the gap without."], "caution": "Some of these results are doubtful; see the notes after them.", "structure": {"cell": {"a": 3.941, "c": 23.933}, "sites": [["Ge", "3a", 0, 0, 0], ["Ge", "3a", 0, 0, 0.17], ["Te", "3a", 0, 0, 0.5681], ["Se", "3a", 0, 0, 0.3864]], "relaxed_in": "r²SCAN+rVV10", "starting_structure": "a calculated one from the Alexandria database"}, "values": {"host_band_gap_eV": 0.45, "stable_charges": [0, -1], "transition_levels": [{"charges": "0/-1", "above_valence_band_eV": 0.01, "below_conduction_band_eV": 0.44, "kind": "shallow acceptor"}], "formation_energy_with_fermi_level_at_valence_band_top_eV": {"+1": 1.76, "0": 1.05, "-1": 1.07}, "formation_energy_with_fermi_level_in_mid_gap_eV": 0.84, "growth_for_these_energies": {"favours_the_defect": "most", "chemical_potentials_from_elements_at_0_K_eV": {"F": -3.33, "Te": -0.14}, "in_equilibrium_with": ["the phases into which the crystal would decompose, in its place", "elemental Ge", "solid GeTe from Alexandria", "solid Ge₃F₈ from the Materials Project"]}}, "ground_state": {"method": "r²SCAN+rVV10", "program": "our DFT code", "energy_above_hull_meV_per_atom": 85, "magnetic_order": "none"}, "notes_on_the_results": {"notes": ["Aligned by the mean electrostatic potential, HSE06's valence-band top lies 0.03 eV below r²SCAN+rVV10's, and its conduction-band bottom 0.15 eV above r²SCAN+rVV10's, whose gap is 0.26 eV with the supercell's settings. These values leave out spin–orbit coupling, which narrows the ground state's gap by 0.14 eV. Unless it is said below, a deep level stays put while those edges move, so its depth changes by that edge's shift.", "The level (0/−1) is shallow: no deeper state of its hole was found by a search that began in PBEsol, and a hydrogen-like model with a calculated band mass of 0.4 free-electron masses binds it by roughly 0.011 eV. No positive state was found to be stable in the gap (though the crossing (+1/−1) lies only 0.35 eV inside the valence band).", "At a charge of −1, it has 2 Ge at 1.97 to 2.14 Å, where Te had 6 Ge at 2.75 to 3.28 Å (of which 4 Ge are now 3.69 to 4.24 Å away), and lies 1.2 Å off the site, and one Ge atom has moved 2.5 Å off its site.", "At a charge of +1 it or the atoms near it can rearrange, but the best such structure that was found misses being stable by 0.70 eV where it comes nearest: it has 4 Ge at 1.88 to 3.15 Å, where Te had 6 Ge at 2.75 to 3.28 Å (of which 2 Ge are now 3.53 Å away), and lies 0.9 Å off the site, and one Ge atom has moved 1.0 Å towards the defect's site.", "These energies put the crystal 85 meV per atom above its competing phases of other formulas, so it is taken as level with them, which narrows the chemical potentials' range or fixes them.", "F₂ is taken as no richer than at 1000 K and 1 bar, and all else is at 0 K. No growth is in equilibrium with so unstable a crystal. Its own atoms' chemical potentials are on average 0.09 eV higher than those that are used, and one element's may be many times that, which would shift the formation energies, but not the levels.", "The remaining notes are on the crystal's structure and ground state.", "Another structure of this formula, one from the Materials Project in space group R-3m, whose strongest bonds, judged by their lengths, form a three-dimensional network, lies 11 meV per atom below the crystal.", "In r²SCAN+rVV10, a gap as narrow as this crystal's is often half the real one, or less."]}, "run_times": {"this_property": ["Our DFT code, r²SCAN single point, 2 runs (4 atoms): 5 s (100 k-points) and 7 s (432 k-points) on 4 vCPUs (AMD EPYC).", "Our DFT code, r²SCAN single point with band energies, 6 runs (4 atoms, 256 k-points): from 6 s (bands at 23 k-points) to 10 s (bands at 152 k-points) on 4 vCPUs (AMD EPYC), summing to 45 s.", "Our DFT code, HSE06 single point with band energies (4 atoms, 196 k-points, bands at 6 k-points): 80 s on 16 vCPUs (AMD EPYC).", "Our DFT code, r²SCAN DFPT Γ-point phonons, permittivity and Born charges with their ground state (4 atoms, 256 k-points, 864-point k-mesh for the density and further k-points of its own for the field's response): 37 s on 16 vCPUs (AMD EPYC).", "pydefect, finite-size charge corrections, 11 runs: 2 to 3 s each on 4 vCPUs (AMD EPYC), summing to 26 s.", "Its runs, timed or not, include those on the perfect crystal, and any on an element, but not those behind its hull of competing phases."]}}